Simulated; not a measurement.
{"formula": "Ga3AlP4", "space_group": "I-42m", "property": "vacancy", "of": {"defect": "Ga vacancy", "site": ["Ga", "4d", 0, 0.5, 0.25], "charge": 0}, "method": {"name": "r²SCAN supercell, relaxed in a fixed cell", "program": "dft", "known_error": "In 25 pure metals the vacancy's energy was 0.3 eV from the measured one on average and up to 1.1 eV off, and five vacancies other than O's in compounds with a gap were 0.2 to 1.1 eV too low; no alloy or metallic compound was checked, and of magnetic compounds only two oxides, whose O vacancies were 0.3 and 0.9 eV too high."}, "notes": ["It is in a supercell of 64 atoms that repeats every 10.9 Å.", "In the compound the chemical potential of Ga is at most its element's, and wherever it is lower, the vacancy costs less by as much.", "Only the neutral defect was calculated, though in a crystal with a gap a charged one may cost less.", "An element's sites are numbered in the order in which the structure lists them.", "The remaining notes are on the crystal's structure and ground state.", "The gap in r²SCAN is typically 20 to 30% too narrow, by our tests."], "structure": {"cell": {"a": 5.459, "c": 10.918}, "sites": [["Ga", "2a", 0, 0, 0], ["Ga", "4d", 0, 0.5, 0.25], ["Al", "2b", 0, 0, 0.5], ["P", "8i", 0.2503, 0.2503, 0.375]], "relaxed_in": "r²SCAN", "starting_structure": "a calculated one from the Alexandria database"}, "values": {"formation_energy_with_its_atom_put_in_its_element_eV": 4.84, "the_same_with_no_atom_moved_eV": 4.87, "element_as": "α-Ga (space group Cmce)", "change_of_net_moment_muB": 3.0}, "ground_state": {"method": "r²SCAN", "program": "dft", "energy_above_hull_meV_per_atom": 3, "magnetic_order": "none"}, "notes_on_the_results": {"notes": ["Of the sites that DFT relaxed, the cheapest is Ga2.", "Relaxing moves the nearest atoms: 4 P by 0.04 Å inwards.", "The crystal's gap in r²SCAN is 1.89 eV, and the vacancy leaves 3.0 empty states in it, about 0.5 eV above the valence band.", "A learned potential (PET-OMat) gave DFT its first guesses, and found no other low minimum by pushing the atoms around this vacancy. Four further starting structures for DFT had a new bond between two of the vacancy's anions. Those gave no clearly lower form. Also relaxed: Ga1, 0.01 eV higher (its largest move is P's 0.04 Å)."]}, "run_times": {"this_property": ["The learned potential PET-OMat, relaxations of a supercell with a vacancy (63 atoms, 2 defect positions): 34 s on 16 vCPUs (Intel Xeon).", "r²SCAN relaxation in a fixed cell, 13 runs (9 k-points): from 21 s (63 atoms, 5 steps) to 77 s (63 atoms, spin-polarised, 4 steps) on 16 vCPUs (AMD EPYC), summing to 11 min.", "r²SCAN single point, 28 runs (63 atoms, spin-polarised): from 26 s to 58 s (both of those: 9 k-points) on 16 vCPUs (AMD EPYC), summing to 19 min.", "r²SCAN single point, 2 runs (8 atoms): 5 s (72 k-points) and 5 s (128 k-points) on 4 vCPUs (Intel Xeon 6975P-C).", "Together these used 8.3 vCPU-hours.", "Its runs, timed or not, include those on the perfect crystal, but not any shared ones behind its element's energy."]}}